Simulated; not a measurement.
{"series": "Films of TiSi2 (C54) with diffuse faces", "what_changes": "the face and the current's direction", "about": "These values are gathered from the members' own records, and the series may have further members that aren't given here. A pair of members is compared in the methods that have both. The methods disagree on it if two put it in opposite orders, each by more than any stated margin, and it's otherwise too close to tell if one is within that margin. Signs are counted likewise. A percentage is null where the mean size is within the margin. Agreement between methods doesn't show that they're right.", "quantities": [{"quantity": "the resistivity at 10 nm and 295 K, in µΩ cm", "methods_and_checks": ["Plane-wave PAW DFT, on perfect crystals, each at its functional's own 0 K lattice. Each film or square line is a flawless single crystal at 295 K, with the bulk's bands, and with walls that are assumed to scatter every electron diffusely. Grain boundaries, liners, surface states and confinement are left out, so the narrowest widths only show that model's limit. It's solved in the relaxation-time approximation, in which each state takes the transport time of the nearest patch of the Fermi surface in the bulk's full Boltzmann solution for scattering by phonons. A mean is over 192 evenly spread orientations, as for long grains in series. This model passed its lab check on elemental metals' films. With diffuse faces the main method differed from 16 measured rises in resistivity of thin single-crystal films, of 6 elemental metals and nearly all from one laboratory, by 39% on average (12 too low), where our limit for passing is 50%, and gave about half of the one magnet's. It differed from 12 less certain values by a factor of 1.5 on average. An earlier study of this model missed a stricter limit on more films. Lines are unchecked. No compound has a firm check. The indices count a conventional cell whose a, b and c are 4.78, 8.23 and 8.52 Å."], "members": [{"member": "(001), with the current along [110]", "r²SCAN": 14.4, "PBEsol": 14.0, "RPBE": 15.7}, {"member": "(001), with the current at right angles to [110]", "r²SCAN": 14.6, "PBEsol": 14.2, "RPBE": 15.8}, {"member": "(100), with the current along [011]", "r²SCAN": 18.5, "PBEsol": 18.1, "RPBE": 19.9}, {"member": "(100), with the current at right angles to [011]", "r²SCAN": 18.4, "PBEsol": 18.1, "RPBE": 19.8}, {"member": "(010), with the current along [100]", "r²SCAN": 14.9, "PBEsol": 14.7, "RPBE": 16.2}, {"member": "(010), with the current at right angles to [100]", "r²SCAN": 15.5, "PBEsol": 15.1, "RPBE": 16.9}, {"member": "(110), with the current along [1-10]", "r²SCAN": 17.0, "PBEsol": 16.6, "RPBE": 18.2}, {"member": "(110), with the current at right angles to [1-10]", "r²SCAN": 18.7, "PBEsol": 18.3, "RPBE": 20.2}, {"member": "(101), with the current along [10-1]", "r²SCAN": 17.9, "PBEsol": 17.6, "RPBE": 19.3}, {"member": "(101), with the current at right angles to [10-1]", "r²SCAN": 16.8, "PBEsol": 16.5, "RPBE": 18.0}, {"member": "(011), with the current along [100]", "r²SCAN": 15.6, "PBEsol": 15.3, "RPBE": 16.8}, {"member": "(011), with the current at right angles to [100]", "r²SCAN": 20.4, "PBEsol": 20.0, "RPBE": 21.8}, {"member": "(111), with the current along [1-10]", "r²SCAN": 16.7, "PBEsol": 16.3, "RPBE": 18.0}, {"member": "(111), with the current at right angles to [1-10]", "r²SCAN": 18.2, "PBEsol": 17.8, "RPBE": 19.6}], "agreement": {"margin": 0.2, "all methods": {"on_each_member's_sign": {"agree": 14, "disagree": 0}, "on_each_pair's_order": {"agree": 81, "disagree": 0, "too_close_to_tell": 10}}, "PBEsol against r²SCAN": {"on_each_member's_sign": {"agree": 14, "disagree": 0}, "on_each_pair's_order": {"agree": 82, "disagree": 0, "too_close_to_tell": 9}, "mean_difference": -0.357, "mean_absolute_difference_as_percent_of_the_mean_size": 2.1, "mean_absolute_difference_in_changes_between_members_as_percent_of_their_mean_size": 3.0}, "RPBE against r²SCAN": {"on_each_member's_sign": {"agree": 14, "disagree": 0}, "on_each_pair's_order": {"agree": 83, "disagree": 0, "too_close_to_tell": 8}, "mean_difference": 1.33, "mean_absolute_difference_as_percent_of_the_mean_size": 7.8, "mean_absolute_difference_in_changes_between_members_as_percent_of_their_mean_size": 5.3}}}]}